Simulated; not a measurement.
{"material": "amorphous Zn₀.₇Be₀.₃O₀.₆₁N₀.₂₆ on Ge", "family": "amorphous insulators on silicon, germanium and other cubic channels", "design": {"channel": "Ge", "host": "Zn", "guest": "Be", "share": 0.3, "nitrogen": 0.3}, "what": "one cell of amorphous Zn₀.₇Be₀.₃O₀.₆₁N₀.₂₆", "formula": "Be25Zn58N22O50", "method": "Quenched from the melt with the learned potential PET-MAD, which also gave the vibrations, and relaxed with its cell in r²SCAN (our DFT code). The gap with vibrations is from one snapshot, so its difference from the gap at rest is noisy. A gap is at Γ. It passes over one filled level for every 20 anions, and up to as many empty ones that are spread over fewer than ten atoms. The optical permittivity is from r²SCAN in VASP.", "check_against_measurements": {"summary": "This method failed its check, against internal photoemission from one group on 12 channels and photoemission from seven groups on silicon. Between channels, a change in the insulator's conduction edge over the channel's valence edge was 0.68 eV off (root mean square), where 0.5 was allowed and predicting no change gives 0.70. A change of insulator was 0.69 eV off for electrons, against 0.64, and 0.87 for holes, against 0.92. Without silica, both were about twice as far off as predicting no change. Against internal photoemission, the conduction edges of insulators other than silica lay 0.5 eV too low on silicon, on average, and 0.5 eV too high on germanium. Barriers for holes were 0.7 eV too high on average, and Al₂O₃'s and HfO₂'s on silicon 0.9 to 2.3 eV too high. Nine of the alloy channels weren't compared, SiGe among them. The channel's gap, which the barrier for electrons subtracts, is unchecked, as are the density, the permittivity and the bonds.", "properties": {}}, "caveats": ["By our own rule, a cell is partly crystallised if its cations' strongest Bragg peak is over half a perfect crystal's. Glassy ones have 0.15 to 0.4 of it, and some lie between.", "The hybrid's gaps of these glasses can miss those of real films by about 2 eV either way. Silica's is 9.9 eV against a measured 8.9 (Afanas'ev and Stesmans, 2000)."], "quench_ps": 14.7, "partly_crystallised": false, "density_g_cm3": 4.446, "optical_permittivity_zz": 4.217, "gap_ev": {"r2scan": 1.431, "hse06": 2.403, "dielectric_dependent_pbe0": 3.02, "dielectric_dependent_pbe0_with_vibrations": 2.901}, "cations": {"Be": {"anions_around": 3.48, "median_bond_angstrom": 1.615}, "Zn": {"anions_around": 3.345, "median_bond_angstrom": 1.97}}, "largest_force_left_ev_angstrom": 0.035, "structure_from_learned_potential": {"lattice_angstrom": [[12.432, 0.0, 0.0], [0.0, 12.432, 0.0], [0.0, 0.0, 12.432]], "sites_fractional": [["O", 0.4855, 0.6537, 0.8144], ["O", 0.4564, 0.857, 0.2613], ["O", 0.8356, 0.2402, 0.4054], ["N", 0.3386, 0.0719, 0.6907], ["O", 0.6924, 0.8263, 0.7399], ["Zn", 0.477, 0.1501, 0.6752], ["Be", 0.886, 0.3155, 0.3209], ["Zn", 0.9986, 0.4835, 0.3979], ["Zn", 0.443, 0.713, 0.0655], ["Zn", 0.6939, 0.7116, 0.6217], ["Zn", 0.9359, 0.8353, 0.6067], ["Be", 0.1944, 0.4932, 0.2527], ["O", 0.5422, 0.6572, 0.5803], ["Zn", 0.5633, 0.9159, 0.7035], ["O", 0.6492, 0.5629, 0.3824], ["Zn", 0.2215, 0.8544, 0.261], ["Be", 0.8297, 0.2745, 0.9025], ["Zn", 0.2423, 0.8072, 0.526], ["O", 0.1294, 0.0716, 0.5422], ["O", 0.3042, 0.5266, 0.6563], ["Zn", 0.953, 0.8459, 0.0144], ["N", 0.6062, 0.0701, 0.6924], ["O", 0.9311, 0.201, 0.8759], ["O", 0.201, 0.6571, 0.4954], ["N", 0.122, 0.9413, 0.347], ["N", 0.0694, 0.7443, 0.0401], ["Zn", 0.7319, 0.081, 0.597], ["O", 0.5258, 0.449, 0.7494], ["Zn", 0.3233, 0.3354, 0.1537], ["Be", 0.0431, 0.0414, 0.3198], ["O", 0.2958, 0.9399, 0.4654], ["Be", 0.8335, 0.1124, 0.4], ["Zn", 0.0459, 0.6415, 0.5329], ["Be", 0.2172, 0.3613, 0.9721], ["Be", 0.7878, 0.9138, 0.7133], ["Zn", 0.8075, 0.2239, 0.1074], ["Zn", 0.4187, 0.4425, 0.3543], ["N", 0.9912, 0.4904, 0.5628], ["O", 0.2833, 0.7195, 0.3012], ["O", 0.5914, 0.7258, 0.0417], ["O", 0.5524, 0.963, 0.0224], ["Be", 0.4304, 0.7334, 0.2931], ["Zn", 0.1793, 0.0412, 0.1663], ["Be", 0.9789, 0.1025, 0.9645], ["Zn", 0.4428, 0.1879, 0.4569], ["Be", 0.093, 0.0001, 0.8599], ["Zn", 0.8182, 0.7398, 0.4152], ["N", 0.7307, 0.367, 0.5665], ["O", 0.2922, 0.5268, 0.3288], ["O", 0.1789, 0.37, 0.2245], ["Zn", 0.4013, 0.9218, 0.1368], ["N", 0.7171, 0.2768, 0.8346], ["O", 0.5046, 0.7008, 0.3917], ["Zn", 0.6661, 0.3606, 0.7154], ["N", 0.804, 0.7982, 0.0075], ["O", 0.7219, 0.0637, 0.4295], ["Zn", 0.2087, 0.8213, 0.001], ["Be", 0.6354, 0.7071, 0.3712], ["O", 0.8083, 0.94, 0.5924], ["Zn", 0.0762, 0.6285, 0.1519], ["Zn", 0.825, 0.4603, 0.138], ["N", 0.3362, 0.7328, 0.9607], ["O", 0.6185, 0.3019, 0.3664], ["Zn", 0.1257, 0.2575, 0.3179], ["Zn", 0.4158, 0.4229, 0.6207], ["Zn", 0.4204, 0.6525, 0.6733], ["Zn", 0.6696, 0.371, 0.9526], ["Be", 0.9274, 0.958, 0.8102], ["O", 0.8706, 0.1821, 0.5954], ["Zn", 0.5673, 0.2901, 0.2109], ["O", 0.1003, 0.5684, 0.3111], ["O", 0.8617, 0.438, 0.3306], ["Be", 0.3146, 0.613, 0.2259], ["O", 0.0912, 0.3518, 0.9775], ["O", 0.0608, 0.3009, 0.447], ["N", 0.5147, 0.8937, 0.5386], ["Zn", 0.2344, 0.43, 0.7619], ["O", 0.9389, 0.2799, 0.2144], ["Zn", 0.9504, 0.4313, 0.9602], ["O", 0.4374, 0.6355, 0.198], ["Be", 0.2321, 0.6315, 0.6257], ["Zn", 0.4568, 0.9428, 0.3924], ["Zn", 0.0779, 0.3619, 0.5917], ["Zn", 0.5777, 0.3392, 0.5158], ["Zn", 0.7198, 0.4207, 0.4005], ["Zn", 0.3152, 0.9729, 0.8069], ["Zn", 0.4326, 0.4396, 0.8889], ["Zn", 0.1603, 0.7933, 0.7411], ["N", 0.2811, 0.4545, 0.9065], ["O", 0.2806, 0.2688, 0.0273], ["O", 0.376, 0.0388, 0.9399], ["Be", 0.5663, 0.5624, 0.796], ["O", 0.9796, 0.9742, 0.9258], ["Zn", 0.9116, 0.1378, 0.7356], ["O", 0.9026, 0.8415, 0.7618], ["N", 0.9511, 0.7479, 0.4773], ["Zn", 0.0834, 0.253, 0.8482], ["O", 0.9304, 0.1243, 0.0774], ["Zn", 0.3896, 0.9695, 0.5904], ["Be", 0.4664, 0.9612, 0.9279], ["N", 0.669, 0.18, 0.1735], ["Be", 0.9887, 0.1705, 0.1732], ["O", 0.8125, 0.019, 0.7905], ["Be", 0.1831, 0.9921, 0.4538], ["Zn", 0.0045, 0.1592, 0.497], ["N", 0.9567, 0.5429, 0.8537], ["O", 0.6762, 0.56, 0.8561], ["Zn", 0.8158, 0.5697, 0.8083], ["N", 0.6925, 0.5413, 0.1514], ["Zn", 0.0508, 0.3729, 0.133], ["Zn", 0.6629, 0.8589, 0.0064], ["Zn", 0.7881, 0.7801, 0.855], ["Zn", 0.6072, 0.08, 0.0907], ["Be", 0.2199, 0.6242, 0.3753], ["Be", 0.5417, 0.7663, 0.5049], ["N", 0.1529, 0.3021, 0.7128], ["O", 0.1801, 0.9032, 0.8506], ["Be", 0.6985, 0.5898, 0.27], ["O", 0.1196, 0.6498, 0.6904], ["N", 0.2513, 0.924, 0.1186], ["Zn", 0.2635, 0.1269, 0.9805], ["O", 0.9745, 0.5095, 0.1098], ["Be", 0.5401, 0.5882, 0.4665], ["N", 0.8195, 0.3518, 0.012], ["O", 0.5416, 0.4465, 0.9974], ["Zn", 0.2343, 0.1786, 0.6701], ["O", 0.7987, 0.6089, 0.6613], ["O", 0.4792, 0.0943, 0.3522], ["O", 0.0305, 0.0255, 0.7387], ["O", 0.4838, 0.4775, 0.4848], ["O", 0.1055, 0.8722, 0.6092], ["Zn", 0.7475, 0.7062, 0.1218], ["Zn", 0.5305, 0.5002, 0.1599], ["Be", 0.0909, 0.9923, 0.6334], ["O", 0.229, 0.5668, 0.1402], ["Zn", 0.0323, 0.8448, 0.4068], ["N", 0.4483, 0.2718, 0.5793], ["Zn", 0.6779, 0.9214, 0.4866], ["O", 0.2983, 0.7466, 0.6607], ["Be", 0.8106, 0.2695, 0.5268], ["O", 0.1207, 0.1123, 0.9213], ["O", 0.9415, 0.0597, 0.3862], ["Zn", 0.0185, 0.6475, 0.9394], ["O", 0.4616, 0.8757, 0.835], ["Zn", 0.6384, 0.5809, 0.0026], ["Zn", 0.0135, 0.5411, 0.714], ["N", 0.4488, 0.3802, 0.2195], ["Zn", 0.2783, 0.5898, 0.9806], ["N", 0.6822, 0.7701, 0.4744], ["N", 0.0922, 0.1328, 0.2376], ["O", 0.731, 0.7122, 0.2768], ["Be", 0.4276, 0.7529, 0.8659], ["Zn", 0.6898, 0.1317, 0.8019], ["Zn", 0.8346, 0.4821, 0.5841], ["Zn", 0.6323, 0.1422, 0.3311]]}, "structure_after_r2scan": {"lattice_angstrom": [[12.331, 0.046, 0.257], [0.046, 12.456, -0.004], [0.257, -0.004, 12.469]], "sites_fractional": [["O", 0.492, 0.6565, 0.8109], ["O", 0.4632, 0.8549, 0.2652], ["O", 0.8375, 0.2403, 0.4064], ["N", 0.3313, 0.0706, 0.6879], ["O", 0.6931, 0.8282, 0.741], ["Zn", 0.4712, 0.1484, 0.678], ["Be", 0.8883, 0.3154, 0.3206], ["Zn", 0.9963, 0.4876, 0.3971], ["Zn", 0.4348, 0.7091, 0.0668], ["Zn", 0.6951, 0.7132, 0.623], ["Zn", 0.9365, 0.8337, 0.6042], ["Be", 0.1937, 0.496, 0.2515], ["O", 0.5446, 0.6537, 0.5813], ["Zn", 0.5627, 0.9164, 0.7035], ["O", 0.6509, 0.5624, 0.3813], ["Zn", 0.2304, 0.8533, 0.2603], ["Be", 0.8274, 0.2733, 0.9036], ["Zn", 0.2425, 0.8044, 0.5244], ["O", 0.1301, 0.069, 0.5395], ["O", 0.302, 0.5294, 0.659], ["Zn", 0.9518, 0.847, 0.013], ["N", 0.6035, 0.0715, 0.6948], ["O", 0.9287, 0.199, 0.8761], ["O", 0.2026, 0.654, 0.4973], ["N", 0.1282, 0.9423, 0.345], ["N", 0.067, 0.7449, 0.0435], ["Zn", 0.7322, 0.0824, 0.5976], ["O", 0.5233, 0.4484, 0.7493], ["Zn", 0.326, 0.3388, 0.1497], ["Be", 0.0498, 0.0416, 0.3147], ["O", 0.2989, 0.9358, 0.4654], ["Be", 0.8361, 0.1133, 0.3986], ["Zn", 0.0449, 0.6404, 0.5332], ["Be", 0.2141, 0.3613, 0.9718], ["Be", 0.7876, 0.9162, 0.7138], ["Zn", 0.8096, 0.224, 0.1089], ["Zn", 0.4164, 0.4402, 0.3581], ["N", 0.991, 0.4896, 0.5615], ["O", 0.288, 0.7188, 0.3052], ["O", 0.5856, 0.7293, 0.037], ["O", 0.5422, 0.9664, 0.0287], ["Be", 0.435, 0.7321, 0.2966], ["Zn", 0.1926, 0.0379, 0.161], ["Be", 0.9787, 0.1022, 0.9638], ["Zn", 0.438, 0.1873, 0.4631], ["Be", 0.0918, 0.9993, 0.8583], ["Zn", 0.8227, 0.7376, 0.4081], ["N", 0.7292, 0.3672, 0.5667], ["O", 0.2902, 0.5254, 0.3282], ["O", 0.1767, 0.3745, 0.2219], ["Zn", 0.4155, 0.9182, 0.1394], ["N", 0.7169, 0.2782, 0.8359], ["O", 0.5065, 0.7001, 0.3953], ["Zn", 0.6645, 0.3608, 0.7175], ["N", 0.8002, 0.8017, 0.007], ["O", 0.7244, 0.0634, 0.4318], ["Zn", 0.2098, 0.8194, 0.0017], ["Be", 0.6391, 0.7042, 0.3734], ["O", 0.8093, 0.9412, 0.5924], ["Zn", 0.0749, 0.6309, 0.156], ["Zn", 0.8222, 0.4634, 0.1307], ["N", 0.3364, 0.7286, 0.9577], ["O", 0.6193, 0.302, 0.3681], ["Zn", 0.1288, 0.2552, 0.3113], ["Zn", 0.4123, 0.424, 0.6225], ["Zn", 0.4191, 0.6524, 0.6767], ["Zn", 0.6671, 0.3754, 0.9528], ["Be", 0.9261, 0.9598, 0.8093], ["O", 0.8714, 0.1836, 0.5959], ["Zn", 0.5667, 0.2866, 0.2148], ["O", 0.0981, 0.5733, 0.3104], ["O", 0.8646, 0.4375, 0.3317], ["Be", 0.3182, 0.6124, 0.2276], ["O", 0.0883, 0.347, 0.9775], ["O", 0.0666, 0.295, 0.4456], ["N", 0.5163, 0.8909, 0.5432], ["Zn", 0.228, 0.4306, 0.7621], ["O", 0.9426, 0.278, 0.2138], ["Zn", 0.9505, 0.4287, 0.9577], ["O", 0.4423, 0.6347, 0.2001], ["Be", 0.2301, 0.6324, 0.6267], ["Zn", 0.461, 0.9394, 0.3962], ["Zn", 0.0789, 0.3609, 0.5863], ["Zn", 0.5765, 0.3376, 0.5189], ["Zn", 0.7198, 0.4212, 0.4014], ["Zn", 0.3127, 0.9746, 0.8079], ["Zn", 0.4295, 0.4397, 0.8899], ["Zn", 0.156, 0.794, 0.7415], ["N", 0.2758, 0.4544, 0.9042], ["O", 0.2813, 0.2732, 0.0262], ["O", 0.379, 0.0534, 0.9272], ["Be", 0.567, 0.5593, 0.7942], ["O", 0.9756, 0.9748, 0.9243], ["Zn", 0.9094, 0.1385, 0.7351], ["O", 0.9033, 0.8443, 0.7597], ["N", 0.9533, 0.7467, 0.4739], ["Zn", 0.081, 0.2518, 0.8461], ["O", 0.9326, 0.1231, 0.0788], ["Zn", 0.3867, 0.9647, 0.5925], ["Be", 0.4636, 0.9679, 0.9274], ["N", 0.6706, 0.1759, 0.1778], ["Be", 0.9937, 0.1693, 0.17], ["O", 0.8097, 0.0197, 0.7913], ["Be", 0.1864, 0.9897, 0.4525], ["Zn", 0.0066, 0.1557, 0.4945], ["N", 0.9562, 0.5446, 0.8565], ["O", 0.6744, 0.5469, 0.8556], ["Zn", 0.8159, 0.574, 0.8104], ["N", 0.6891, 0.545, 0.1472], ["Zn", 0.0495, 0.3763, 0.1337], ["Zn", 0.6571, 0.8628, 0.0087], ["Zn", 0.7868, 0.7856, 0.8554], ["Zn", 0.6044, 0.0802, 0.096], ["Be", 0.2227, 0.6249, 0.3773], ["Be", 0.5452, 0.7642, 0.5078], ["N", 0.1486, 0.3043, 0.7099], ["O", 0.1777, 0.9013, 0.8513], ["Be", 0.6984, 0.5892, 0.2669], ["O", 0.115, 0.6515, 0.6911], ["N", 0.2656, 0.9179, 0.1161], ["Zn", 0.26, 0.133, 0.9772], ["O", 0.9741, 0.5119, 0.1074], ["Be", 0.5394, 0.5869, 0.468], ["N", 0.8167, 0.3512, 0.0126], ["O", 0.535, 0.4498, 0.9988], ["Zn", 0.2307, 0.18, 0.6681], ["O", 0.8011, 0.6115, 0.6634], ["O", 0.4802, 0.0932, 0.3592], ["O", 0.0314, 0.0265, 0.7389], ["O", 0.4813, 0.4771, 0.4849], ["O", 0.1045, 0.8713, 0.6084], ["Zn", 0.7415, 0.7065, 0.118], ["Zn", 0.5305, 0.4967, 0.1612], ["Be", 0.0921, 0.9917, 0.6324], ["O", 0.2332, 0.5702, 0.1421], ["Zn", 0.0349, 0.8453, 0.4027], ["N", 0.4435, 0.2726, 0.584], ["Zn", 0.6827, 0.9194, 0.4887], ["O", 0.297, 0.7462, 0.659], ["Be", 0.8125, 0.2703, 0.5276], ["O", 0.1192, 0.1113, 0.9187], ["O", 0.9452, 0.0608, 0.3816], ["Zn", 0.0161, 0.6456, 0.9456], ["O", 0.4628, 0.878, 0.8394], ["Zn", 0.6312, 0.5849, 0.9996], ["Zn", 0.011, 0.5401, 0.7129], ["N", 0.4473, 0.3772, 0.2226], ["Zn", 0.2756, 0.5886, 0.9787], ["N", 0.6855, 0.7678, 0.4746], ["N", 0.0998, 0.1305, 0.2291], ["O", 0.7332, 0.7105, 0.2743], ["Be", 0.4329, 0.7542, 0.8665], ["Zn", 0.6834, 0.1356, 0.8018], ["Zn", 0.8321, 0.4824, 0.5856], ["Zn", 0.6343, 0.1419, 0.3368]]}, "run_times": ["r²SCAN and HSE06 on the channel's crystal in our DFT code (8 atoms): 44 s on 16 vCPUs (Intel Xeon).", "melt, quench and vibrations of the glass with PET-MAD, 6 runs (155 atoms): 3,499 to 4,395 s each on 4 vCPUs (AMD EPYC, Intel Xeon).", "r²SCAN relaxation of the glass in our DFT code, 6 runs (155 atoms): 260 to 1,601 s each on 16 vCPUs (AMD EPYC, Intel Xeon).", "levels of the glass in our DFT code, once with HSE06 and twice with dielectric-dependent PBE0, 6 runs (155 atoms): 581 to 1,586 s each on 16 vCPUs (AMD EPYC, Intel Xeon).", "melt and quench of the insulator on the channel with PET-MAD, 10 runs (289 atoms): 755 to 1,729 s each on 16 vCPUs (AMD EPYC, Intel Xeon).", "r²SCAN relaxation of the stack in our DFT code, 10 runs (289 atoms): 362 to 996 s each on 16 vCPUs (AMD EPYC, Intel Xeon)."]}